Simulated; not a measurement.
{"formula": "Mg3Ag", "space_group": "P6_3/mmc", "property": "optical response and colour of a metal", "method": {"name": "r²SCAN", "program": "dft", "known_error": "In our tests on 21 metals, its reflectance near 633 nm missed the measured one by 4 percentage points in the median, but by 19 to 28 in copper, TiN and AuAl₂, and in an earlier test by 38 in VN."}, "notes": ["The spectrum is that of independent particles, without local fields or spin–orbit coupling. The free electrons' damping isn't calculated, but taken as 0.1 eV. The transitions between bands are smeared by 0.1 eV, and their lifetimes, which would smooth peaks and dips, are left out.", "A reflectance is a flat surface's at normal incidence, and the colour is that of its mirror reflection in daylight. They and ε are means over polarisations. The film is free-standing and has that mean ε, and the sunlight is AM1.5G. The sphere is far smaller than the wavelength, and a value for a range is a mean over photon energy. The dip is the lowest clear local minimum from 390 to 750 nm, and its place is only rough.", "r²SCAN puts the filled d bands of Ag too high, so any transitions from them begin too low, in a true metal by some tenths of an eV.", "The lowest plasmon is taken as the first energy at which ε₁ rises through zero with an ε₂ under 2, or under 5 if that zero is sharp. The strongest peak of energy loss can lie far higher. Over 8 eV ε₁ often grazes zero, so the plasmon can be many eV wide, and another zero could have counted. Its energy hasn't been tested against measurement."], "values": {"unscreened_plasma_energy_of_free_electrons_eV": 7.24, "polarisation_of_plasmon_and_onset": "none, as they are those of the mean ε", "lowest_plasmon_eV": 10.75, "interband_onset_eV": null, "reflectance_percent": {"450 nm": 82, "550 nm": 76, "633 nm": 80, "650 nm": 82}, "permittivity_at_633_nm": {"ε1": -21, "ε2": 15}, "dip_in_reflectance": {"wavelength_nm": 560, "reflectance_percent": 76}, "interband_ε2": {"0.5 eV": 41, "0.75 eV": 18, "1 eV": 28, "1.25 eV": 44, "1.5 eV": 44, "2 eV": 15, "3 eV": 5.2, "5 eV": 0.97}, "plasmonic_quality_−ε1/ε2_at_633_nm": 1.4, "colour_CIELAB": {"L*": 91, "a*": 2, "b*": -3, "C*": 4}, "sunlight_absorbed_by_an_opaque_piece_percent": 19, "daylight_through_a_10_nm_film_percent": 20, "width_of_hyperbolic_range_eV": 0.0, "absorption_of_a_small_sphere_in_water_um2_per_um3": {"400 to 700 nm": 8.7, "700 to 1350 nm": 2.4}, "mean_interband_ε2_from_800_to_2500_nm": 34}, "structure": {"cell": {"a": 6.132, "c": 4.864}, "sites": [["Mg", "6h", 0.8287, 0.6574, 0.25], ["Ag", "2c", "1/3", "2/3", 0.25]], "relaxed_in": "r²SCAN", "starting_structure": "a calculated one from the Materials Project"}, "ground_state": {"method": "r²SCAN", "program": "dft", "energy_above_hull_meV_per_atom": 20, "magnetic_order": "none"}, "notes_on_the_results": {"notes": ["With the transitions between bands, the lowest plasmon lies at 10.75 eV, where the mean ε₁ rises through zero and ε₂, with the free electrons' part, is 0.58.", "Up to 8 eV, the mean ε₂ of the transitions between bands has local peaks of 55 at 1.4 eV and 1.2 at 5.4 eV. It is already over 1 at 0.3 eV, the lowest energy that is looked at, so no onset is given. A clear window, in which it stays under 1 just above the plasmon, is looked for only where the plasmon lies under 5 eV.", "At 633 nm, by axis, ε is −23 + 12i across c and −18 + 22i along c. Depending on the polarisation, it reflects 84% across c and 73% along c, a contrast of 11 points.", "Between 0.5 and 5 eV, a small sphere of it in water absorbs with its most prominent peak at 4.96 eV, where its cross-section for each volume is 528 μm² per μm³ and ε is −3.5 + 0.99i. The sphere's plasmon needs ε₁ near −3.5 and a small ε₂.", "The remaining notes are on the crystal's structure and ground state.", "Another structure of this formula, one built by analogy with a form of Mg₃Au, in space group P-3c1, lies 14 meV per atom below the crystal."]}, "run_times": {"this_property": ["r²SCAN single point with independent-particle optics (8 atoms, 441 k-points, 98 bands, k·p interpolation between the k-points): 67 s on 4 vCPUs (Intel Xeon)."]}}